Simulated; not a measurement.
{"formula": "NdPdAs", "space_group": "P6_3/mmc", "property": "Seebeck coefficient against doping and temperature", "of": {"carriers": "electrons"}, "method": {"name": "Boltzmann equation at a constant relaxation time, on r²SCAN's bands with spin–orbit coupling", "program": "VASP 6.6.1 and BoltzTraP2 26.3.1", "known_error": "In our tests on six undoped semimetals at 300 K, it had the wrong sign in four, and missed the measured coefficients by 9 to 177 μV/K. In later tests with our DFT code on ScAs and WSi₂, whose bands overlap by over 1 eV, it had the right signs, and missed their small coefficients by up to 7 μV/K. Our only test on a doped crystal whose bands overlap by over 0.1 eV in r²SCAN was Cu₃SbSe₄, which is really a semiconductor, and there it missed measured coefficients by up to 340 μV/K."}, "notes": ["The bands are VASP's, with its own PAW files, since our DFT code can't give spin–orbit coupling with the PAW files that we made to hold 4f in the core. So their gap without the coupling can differ from the ground state's.", "Each mass is that of one parabolic band with as many electrons and the same conductivity or Seebeck coefficient. Those are of the electrons alone, and count the undoped crystal's own among them.", "The values without an axis are for grains of all orientations side by side.", "While one sign of carrier conducts, the coefficient depends on how the relaxation time changes with energy, and not on its length. The second set of values has scattering in proportion to the density of states, which in doped crystals missed measurements by more, nearly always falling short, and sometimes had the wrong sign. Among undoped semimetals it had the measured sign in CoSi, NbP, NbAs, TaAs and ScAs, but on r²SCAN's bands not in Fe₂VAl.", "Doping only moves the Fermi level in the static crystal's bands, which is crude at 10²¹ per cm³. Phonon drag and polarons are left out, and whether the crystal can be so doped or so heated isn't calculated.", "The remaining notes are on the crystal's structure and ground state.", "Nd is calculated as trivalent, with its 4f electrons held in the core, so their moment and levels are left out. Its PAW file is pslibrary's, regenerated with an added f projector that was set by agreement with VASP."], "caution": "Some of these results are doubtful; see the notes after them.", "values": {"net_doping_per_cm3": [1e+18, 1e+19, 1e+20, 1e+21], "seebeck_coefficient_microvolt_per_K": {"300 K": [-7, -8, -9, -18], "600 K": [-13, -13, -15, -33], "900 K": [-15, -15, -17, -39]}, "seebeck_coefficient_with_scattering_by_density_of_states_microvolt_per_K": {"300 K": [66, 66, 64, 41], "600 K": [103, 103, 104, 101], "900 K": [92, 92, 95, 108]}, "seebeck_coefficient_by_axis_microvolt_per_K": {"a": {"300 K": [-2, -2, -2, -6], "600 K": [0, 0, -2, -14], "900 K": [3, 3, 1, -15]}, "c": {"300 K": [-46, -47, -51, -69], "600 K": [-86, -86, -90, -109], "900 K": [-112, -112, -115, -131]}}, "conductivity_over_relaxation_time_1e18_per_ohm_m_s": {"300 K": [78, 78, 79, 87], "600 K": [83, 83, 84, 91], "900 K": [90, 90, 91, 97]}, "conductivity_over_relaxation_time_by_axis_1e18_per_ohm_m_s": {"a": {"300 K": [100, 100, 100, 100], "600 K": [110, 110, 110, 110], "900 K": [110, 110, 110, 120]}, "c": {"300 K": [31, 31, 32, 50], "600 K": [37, 37, 38, 55], "900 K": [42, 42, 43, 59]}}, "undoped_seebeck_coefficient_microvolt_per_K": {"300 K": -7, "600 K": -13, "900 K": -15}, "undoped_seebeck_coefficient_with_scattering_by_density_of_states_microvolt_per_K": {"300 K": 66, "600 K": 103, "900 K": 92}, "undoped_seebeck_coefficient_by_axis_microvolt_per_K": {"a": {"300 K": -1, "600 K": 0, "900 K": 3}, "c": {"300 K": -46, "600 K": -86, "900 K": -112}}, "undoped_conductivity_over_relaxation_time_1e18_per_ohm_m_s": {"300 K": 78, "600 K": 83, "900 K": 90}, "undoped_conductivity_over_relaxation_time_by_axis_1e18_per_ohm_m_s": {"a": {"300 K": 100, "600 K": 110, "900 K": 110}, "c": {"300 K": 31, "600 K": 37, "900 K": 42}}, "undoped_carriers_of_each_sign_per_cm3": {"300 K": 6.9e+20, "600 K": 7.7e+20, "900 K": 8.8e+20}, "fermi_level_above_the_conduction_band_bottom_eV": {"300 K": [0.11, 0.11, 0.12, 0.17], "600 K": [0.08, 0.08, 0.09, 0.15], "900 K": [0.05, 0.05, 0.06, 0.12]}, "conductivity_mass_in_electron_masses": {"300 K": [0.83, 0.84, 0.85, 1.0], "600 K": [0.96, 0.96, 0.97, 1.1], "900 K": [1.1, 1.1, 1.1, 1.1]}, "seebeck_mass_in_electron_masses": {"300 K": [2.4, 2.5, 2.5, 3.0], "600 K": [3.0, 3.0, 3.0, 3.5], "900 K": [3.4, 3.4, 3.4, 3.6]}, "highest_power_factor_over_relaxation_time_1e10_W_per_m_K2_s": {"300 K": 2.9, "600 K": 10, "900 K": 15}, "doping_at_that_power_factor_per_cm3": {"300 K": 1e+21, "600 K": 1e+21, "900 K": 1e+21}, "seebeck_coefficient_at_that_power_factor_microvolt_per_K": {"300 K": -18, "600 K": -33, "900 K": -39}, "overlap_of_these_bands_eV": 1.14}, "structure": {"cell": {"a": 4.352, "c": 7.854}, "sites": [["Nd", "2a", 0, 0, 0], ["Pd", "2c", "1/3", "2/3", 0.25], ["As", "2d", "1/3", "2/3", 0.75]], "relaxed_in": "r²SCAN", "starting_structure": "a calculated one from the Materials Project"}, "ground_state": {"method": "r²SCAN", "program": "our DFT code", "energy_above_hull_meV_per_atom": 0, "magnetic_order_without_4f_moments": "none"}, "notes_on_the_results": {"notes": ["The undoped crystal's own electrons and holes change the coefficient by 10 μV/K or more up to 10²¹ per cm³ at 300 K, up to 10²¹ at 600 K and up to 10²¹ at 900 K, and the second set's often at heavier doping and lower temperature too. Those values hang on the overlap, and on giving electrons and holes the same relaxation time. r²SCAN can close a real gap. In our DFT code and without spin–orbit coupling, HSE06 gives these bands no gap.", "The bands have an overlap of 1.14 eV, against an overlap of 1.15 eV without spin–orbit coupling. A narrow gap or an overlap can change much with the method, and these results with it. The 4f electrons of Nd are held in the core. That leaves out their moments, which would scatter the carriers, and their levels, which may lie in the gap and trap them.", "Within 0.3 eV of their bottom, the conduction bands have minima at M (3 valleys) and at a point near k = (0.07, 0.06, 0) (one valley, 0.29 eV higher). Here k is in the reciprocal axes of the conventional cell. Valleys with a barrier of under 15 meV between them count as one.", "BoltzTraP2 interpolated the bands from 716 k-points that symmetry leaves distinct, and misses further points in and around the overlap by about 5 meV.", "If the real crystal has a gap, even HSE06 may leave it too narrow or closed, since the structure was relaxed without one, which can move the bonds that set it.", "The undoped values hang on the overlap, and the coefficient above all on the assumption that electrons and holes have the same relaxation time. At 300, 600 and 900 K the two sets disagree even in its sign, so the bands alone don't settle it.", "The highest power factor is sought among the dopings of 10¹⁷ to 10²¹ per cm³ that give the coefficient the carriers' own sign, and leave the Fermi level within 0.5 eV of the overlap. At 300, 600 and 900 K it is still rising at one of those limits. At 300, 600 and 900 K its coefficient is under 100 μV/K in size, so the carriers' own conduction of heat would leave a poor thermoelectric.", "The remaining notes are on the crystal's structure and ground state.", "The crystal's relaxation began in space group P6_3mc with 6 atoms in the primitive cell, and ended within 0.03 Å of the higher symmetry of space group P6_3/mmc."]}, "run_times": {"this_property": ["VASP, r²SCAN single point, 2 runs (6 atoms): 46 s (75 k-points, light settings) and 2.2 min (405 k-points) on 4 vCPUs (AMD EPYC).", "VASP, r²SCAN single point with band energies (6 atoms, 405 k-points, bands at 90 k-points): 5.5 min on 4 vCPUs (AMD EPYC).", "VASP, r²SCAN+SOC single point with band energies, 4 runs (6 atoms, 600 k-points): from 10 min (bands at 36 k-points) to 37 min (bands at 247 k-points) on 16 vCPUs, summing to 1.7 h.", "BoltzTraP2, band interpolation and Boltzmann transport (6 atoms, 22 bands, 716 irreducible k-points): 44 s on 4 vCPUs (Intel Xeon).", "BoltzTraP2, band interpolation and search for valleys (6 atoms, 22 bands, 716 irreducible k-points): 31 s on 4 vCPUs (Intel Xeon).", "Together these used 27 vCPU-hours."]}}